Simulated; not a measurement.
{"formula": "Sr2Ag5Ga4", "space_group": "Fmmm", "property": "Bader charges", "method": {"name": "r²SCAN, with Bader's analysis of the density", "program": "our DFT code", "known_error": "In our tests on over 100 crystals, our DFT code's and VASP's mean charges of an element differed by 0.01 e in the median, and by about 0.3 e at most, in perchlorates, where our DFT code's match a calculation with all the electrons."}, "notes": ["Sites are numbered by element in the order of the structure's list, and are given only where an element's atoms differ by 0.05 e or more.", "A Bader charge is not an oxidation state: in a salt it's usually smaller, and in an alloy it also counts how the atoms share the space.", "Our own script averages the atoms' charges, and gives any maximum of the density on a bond between two like atoms of a non-metal or metalloid to those atoms.", "Electrons between the atoms, as in an electride, count as an atom's unless the density has a maximum there."], "values": {"mean_charges_e": {"Sr": 1.41, "Ag": -0.49, "Ga": -0.09}, "charges_of_unlike_sites_e": {"Ag1": -0.47, "Ag2": -0.41, "Ag3": -0.59}, "mean_basin_volumes_Å3": {"Sr": 20.3, "Ag": 23.6, "Ga": 20.2}}, "structure": {"cell": {"a": 6.001, "b": 9.907, "c": 16.109}, "sites": [["Sr", "8i", 0, 0, 0.3592], ["Ag", "4a", 0, 0, 0], ["Ag", "8e", 0.25, 0.25, 0], ["Ag", "8f", 0.25, 0.25, 0.25], ["Ga", "16m", 0, 0.147, 0.1317]], "relaxed_in": "r²SCAN", "starting_structure": "a calculated one from the Alexandria database"}, "ground_state": {"method": "r²SCAN", "program": "our DFT code", "energy_above_hull_meV_per_atom": 74, "magnetic_order": "none"}, "run_times": {"this_property": ["Our DFT code, r²SCAN single point with Bader charges (11 atoms, 384 k-points): 47 s on 4 vCPUs (AMD EPYC)."]}}